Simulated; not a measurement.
{"formula": "Li8Sb2Se", "space_group": "Immm", "property": "band gap", "method": {"name": "HSE06, without phonons or spin–orbit coupling, but for the values that name the coupling", "program": "dft", "known_error": "In our tests on 150 semiconductors to which it gave 1 to 4 eV, HSE06 missed the measured gap by 0.3 eV on average, and was up to about 1 eV too narrow in ionic ones."}, "notes": ["The change that spin–orbit coupling makes to the gap is from HSE06 made self-consistent with it.", "In our tests on 16 gaps under 4 eV, HSE06 with the coupling was 0.2 eV narrower than measured on average, and it can be 1 eV narrower in an ionic crystal.", "Coordinates of k are in the reciprocal axes of the conventional cell."], "values": {"band_gap_eV": 1.28, "gap_type": "direct", "valence_top_at": "zone-boundary point k = (0, 0, 1)", "conduction_bottom_at": "zone-boundary point k = (0, 0, 1)", "least_direct_gap_eV": 1.28, "band_gap_with_spin_orbit_eV": 1.15, "gap_type_with_spin_orbit": "indirect", "least_direct_gap_with_spin_orbit_eV": 1.24}, "structure": {"cell": {"a": 4.636, "b": 6.142, "c": 14.067}, "sites": [["Li", "4g", 0, 0.2561, 0], ["Li", "4i", 0, 0, 0.2011], ["Li", "8l", 0, 0.2477, 0.3569], ["Sb", "4j", 0.5, 0, 0.3265], ["Se", "2b", 0, 0.5, 0.5]], "relaxed_in": "r²SCAN", "starting_structure": "a calculated one from the Alexandria database"}, "ground_state": {"method": "r²SCAN", "program": "dft", "energy_above_hull_meV_per_atom": 37, "band_gap_eV": 1.14, "band_gap_with_spin_orbit_eV": 1.04, "magnetic_order": "none"}, "run_times": {"this_property": ["HSE06 single point, 2 runs (11 atoms): 4 s (32 k-points) and 11 s (72 k-points) on 16 vCPUs.", "HSE06+SOC single point (11 atoms, 32 k-points): 66 s on 16 vCPUs (Intel Xeon).", "Together these used 22 vCPU-minutes."]}}